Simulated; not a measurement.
{"formula": "Ba3Sn2Bi2", "space_group": "C2/m", "property": "orbital make-up of the electronic states", "method": {"name": "r²SCAN+rVV10, with Löwdin's projections of the states", "program": "our DFT code", "known_error": "In our tests on 61 crystals, our DFT code and VASP agreed within 0.05 eV on a centre and 1 point on a share nine times in ten, but another choice of orbitals often changes a share by 10 to 60% of itself, and typically moves a centre by 0.1 eV, or by 0.3 for an early metal's d and 0.7 for a metal's p."}, "notes": ["Our DFT code projects the states on free atoms' orbitals, made orthogonal by Löwdin's method, and our own script averages over energy, so counts and shares are approximate.", "A shell's centre is the mean energy of the middle 80% of its filled states, over all its element's atoms, and its marks are the means around their 10% and 90% points. Its count includes its share of the bonds, so a formally empty shell has one too.", "Energies are from the Fermi level, and states are counted down to −17 eV. A shell may have gaps between its marks, so its centre is a mean and needn't be a level. Weight in a distant band can pull a mark far out, and the centre too.", "Densities of states are of both spins, and are converged to about 5%, except beside narrow peaks and in dips. Those at the Fermi level are averaged over about 0.1 eV, so beside a steep edge they take in its tail.", "The rest of the states lies in shells that aren't named, such as most elements' outer s, or in no orbital, as between the atoms. Most metals' empty p shells aren't projected on, so their neighbours' counts and shares take in part of that weight.", "The empty d shell of Ba is projected on for the shares, and not for the counts.", "The d shell of Ba is wide enough to take in part of the neighbours' states, so its weight at the Fermi level can be too high.", "These states are calculated without spin–orbit coupling, which would split Ba 5p, Bi 6p and Sn 5p."], "structure": {"cell": {"a": 12.811, "b": 4.969, "c": 9.155, "beta": 109.5}, "sites": [["Ba", "2a", 0, 0, 0], ["Ba", "4i", 0.1772, 0, 0.6435], ["Sn", "4i", 0.3166, 0, 0.0556], ["Bi", "4i", 0.463, 0, 0.6471]], "relaxed_in": "r²SCAN+rVV10", "starting_structure": "a calculated one from the Alexandria database"}, "values": {"filled_shells": {"Ba 5p": {"electrons_per_atom": 6.0, "centre_eV": -14.15, "lower_mark_eV": -14.3, "upper_mark_eV": -13.9}, "Sn 5s": {"electrons_per_atom": 1.7, "centre_eV": -7.04, "lower_mark_eV": -8.9, "upper_mark_eV": -2.7}, "Sn 5p": {"electrons_per_atom": 3.2, "centre_eV": -2.15, "lower_mark_eV": null, "upper_mark_eV": -0.5}, "Bi 6s": {"electrons_per_atom": 1.8, "centre_eV": -10.73, "lower_mark_eV": -11.7, "upper_mark_eV": -8.7}, "Bi 6p": {"electrons_per_atom": 4.1, "centre_eV": -2.15, "lower_mark_eV": -4.3, "upper_mark_eV": -0.7}}, "states_at_the_fermi_level_per_eV_per_atom": 0.28, "mean_states_per_eV_per_atom_in_ranges_from_the_fermi_level": {"−1.5 to 0 eV": 0.57, "−0.3 to 0 eV": 0.29, "0 to 0.3 eV": 0.43, "0 to 1.5 eV": 0.59}, "shares_at_the_fermi_level_percent": {"Ba 5d": 37, "Sn 5p": 33, "Bi 6p": 16, "Sn 5s": 5, "Bi 6s": 2, "the rest": 7}, "states_at_the_fermi_level_per_eV_per_atom_of_its_element": {"Ba 5d": 0.24, "Sn 5s": 0.053, "Sn 5p": 0.33, "Bi 6s": 0.019, "Bi 6p": 0.16}}, "ground_state": {"method": "r²SCAN+rVV10", "program": "our DFT code", "energy_above_hull_meV_per_atom": 117, "magnetic_order": "none"}, "repeats": [{"of": "the analysis of the shells", "report": ["Where the record gives no value, any figure that this repeat has for it isn't a value either.", "Our own script projected VASP's r²SCAN+rVV10 states of our DFT code's structure on free atoms' orbitals, made orthogonal by Löwdin's method, so counts and shares are approximate.", "Filled states per atom, of the shells that this analysis covers, with their centre, and in brackets their mean energies around the 10% and the 90% mark: Ba 5p, 6.0 electrons at −14.15 eV (−14.34 to −13.92); Sn 5s, 1.6 electrons at −7.02 eV (−8.87 to −2.61); Sn 5p, 3.2 electrons at −2.16 eV (−6.70 to −0.49); Bi 6s, 1.8 electrons at −10.75 eV (−11.68 to −8.69); Bi 6p, 4.1 electrons at −2.15 eV (−4.29 to −0.69).", "Energies are from the Fermi level, and states are counted down to −17 eV. A shell may have gaps between its marks, and a little weight in a distant band can pull either one far out."]}, {"of": "the analysis of the Fermi level", "report": ["Where the record gives no value, any figure that this repeat has for it isn't a value either.", "Our own script projected VASP's r²SCAN+rVV10 states of our DFT code's structure on free atoms' orbitals, made orthogonal by Löwdin's method, so counts and shares are approximate.", "States at the Fermi level, per eV and per atom of each element: Ba 5d 0.239, Sn 5s 0.054, Sn 5p 0.325, Bi 6s 0.019 and Bi 6p 0.158. So the states there are 36% Ba 5d, 5% Sn 5s, 33% Sn 5p, 2% Bi 6s, 16% Bi 6p and 7% in other orbitals. The d shell of Ba is wide enough to take in part of its neighbours' states, so its share can be too high.", "All the states, of both spins, per eV and atom: 0.282 at the Fermi level. Below it they average 0.280 over 0.3 eV and 0.572 over 1.5 eV, and above it 0.431 and 0.591.", "Within 1.5 eV of the Fermi level, and averaged over about 0.1 eV, that density is highest (0.76) at −0.45 eV. It is lowest (0.25) at −0.10 eV."]}], "notes_on_the_results": {"notes": ["Part of Sn 5p lies far down, among the s bands, which pull its lower mark down to −6.6 eV, so that isn't given as a value.", "Within 1.5 eV of the Fermi level the density of states, per eV and atom and averaged over about 0.1 eV, is highest (0.76) at −0.45 eV. Within 1.5 eV of the Fermi level it is lowest (0.25) at −0.10 eV."]}, "run_times": {"this_property": ["Our DFT code, r²SCAN+rVV10 single point with density of states, 2 runs (7 atoms, 256 k-points, 1,568-point k-mesh for the density of states): 29 to 34 s each on 16 vCPUs (AMD EPYC).", "Of these, the runs added for the analysis of the shells (methods run: r²SCAN+rVV10) used 7.7 vCPU-minutes.", "Of these, the runs added for the analysis of the Fermi level (methods run: r²SCAN+rVV10) used 9.1 vCPU-minutes.", "A calculation may also rest on runs that weren't added for it."]}}